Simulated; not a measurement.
{"formula": "BaMo0.1W0.9O4", "space_group": "I4_1/a", "property": "random alloy", "of": {"alloy": "BaMo1-xWxO4", "x": 0.9}, "method": {"name": "r²SCAN on a special quasirandom cell of 120 atoms, at 0 K and without the entropy of mixing; the gap is HSE06's without spin–orbit coupling, self-consistent on one k-point, plus what a dense mesh adds in the end members, and with degenerate band edges averaged", "program": "The DFT code, and icet 4.0 for the arrangement"}, "notes": ["In our tests two codes' mixing energies differed by up to 1.3 meV per atom, which here would be 0.09 eV in the interaction parameter.", "The cell holds only 2 Mo atoms, so it is a rough stand-in for a random alloy.", "The distances are means over each shared site's 4 nearest atoms.", "The formation energy is relative to bcc Ba, bcc W, bcc Mo and O₂ molecules."], "caution": "Some of these results are doubtful; see the notes after them.", "structure": {"origin_choice": 2, "cell": {"a": 5.641, "c": 12.69}, "sites": [["Ba", "4a", 0, 0.25, 0.125], [{"Mo": 0.1, "W": 0.9}, "4b", 0, 0.25, 0.625], ["O", "16f", 0.1246, 0.0195, 0.7035]], "relaxed_in": "r²SCAN", "starting_structure": "one between the relaxed BaMoO4 and BaWO4, both begun in the structure of BaMoO4, which is a measured one from the Crystallography Open Database"}, "values": {"band_gap_eV": 5.82, "band_gap_with_spin_orbit_eV": 5.79, "gap_type": null, "bowing_at_this_x_eV": null, "end_members_gaps_in_this_structure_eV": {"BaMoO4": 5.59, "BaWO4": 6.34}, "mixing_energy_meV_per_atom": 0.0, "interaction_parameter_eV_per_shared_site": 0.002, "formation_energy_eV_per_atom": -2.864, "density_g_per_cm3": 6.19, "volume_Å3_per_atom": 16.83, "volume_above_vegards_law_percent": 0.0, "mean_nearest_neighbour_distances_Å": {"Mo–O": 1.77, "W–O": 1.78}}, "ground_state": {"method": "r²SCAN", "program": "dft", "energy_above_hull_meV_per_atom": 0}, "notes_on_the_results": {"notes": ["The conduction bottom has only 23% of its weight at Γ, unlike an end member's, so the gap counts as neither direct nor indirect. It may be narrower in a larger cell.", "The gap with spin–orbit coupling is HSE06's, less the 0.03 eV that the coupling takes from r²SCAN's gap in this cell.", "The bowing has no value, since a band edge is unlike the end members'. Taken as they stand, the gaps would give 5.41 eV.", "The structure is the supercell's average, in BaMoO4's symmetry, and the atoms lie up to 0.01 Å from its sites. A learned potential took the relaxation's first steps, and DFT finished it."], "on_the_method": {"known_error": "In our tests on 35 oxides of early transition metals to which it gave over 4 eV, HSE06's gap was always wider than the measured one, mostly an edge of absorption, by 1.0 eV on average."}}, "run_times": {"this_property": ["r²SCAN single point, 2 runs (12 atoms): 10 s (4×4×4 k-mesh, spin-polarised) and 10 s (200 k-points) on 4 vCPUs (Intel Xeon).", "r²SCAN relaxation (12 atoms, 4×4×4 k-mesh, 5 steps): 11 s on 4 vCPUs (Intel Xeon).", "r²SCAN single point with band energies, 2 runs (12 atoms, 4×4×4 k-mesh): 8 s (bands at 3 k-points) and 12 s (bands at 44 k-points) on 4 vCPUs (Intel Xeon).", "The learned potential PET-MAD, first guess at the structure, which DFT may not use (12 atoms): 10 s on 4 vCPUs (AMD EPYC).", "r²SCAN single point, 4 runs (12 atoms): from 6 s (4×4×4 k-mesh, spin-polarised) to 10 s (80 k-points) on 4 vCPUs (AMD EPYC), summing to 29 s.", "r²SCAN relaxation (12 atoms, 4×4×4 k-mesh, 5 steps): 8 s on 4 vCPUs (AMD EPYC).", "r²SCAN relaxation (120 atoms, 2×2×2 k-mesh, 4 steps): 1.7 min on 16 vCPUs (Intel Xeon).", "r²SCAN single point with band energies, 4 runs (12 atoms): from 3 s (10 k-points, bands at 4 k-points) to 8 s (4×4×4 k-mesh, bands at 44 k-points) on 4 vCPUs (AMD EPYC), summing to 19 s.", "r²SCAN single point with band energies (120 atoms, 1 k-point, bands at 10 k-points): 1.9 min on 16 vCPUs (Intel Xeon).", "The learned potential PET-MAD, relaxations of the shaken end members, with the choice of their supercell (120 atoms): 59 s on 4 vCPUs (AMD EPYC).", "HSE06 single point with band energies, 4 runs (12 atoms, bands at 4 k-points): from 7 s (32 k-points) to 19 s (10 k-points) on 16 vCPUs, summing to 45 s.", "icet and the learned potential PET-MAD, search for a special quasirandom structure, and its relaxation to start DFT from (120 atoms): 31 s on 4 vCPUs (AMD EPYC).", "r²SCAN+SOC single point with band energies, 2 runs (12 atoms, 10 k-points, bands at 4 k-points): 8 s each on 4 vCPUs (AMD EPYC).", "r²SCAN+SOC single point with band energies (120 atoms, 1 k-point, bands at 1 k-point): 2.3 min on 16 vCPUs (Intel Xeon).", "HSE06 single point with unfolded bands (120 atoms, 1 k-point, bands at 4 k-points): 49 min on 16 vCPUs (AMD EPYC).", "Together these used 15 vCPU-hours.", "Its runs, timed or not, include those on its pure end members."]}}